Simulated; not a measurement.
{"series": "Core levels of the products of the adsorption of BuSH on the close-packed faces of bare metals", "what_changes": "the metal", "about": "These values are gathered from the members' own records, and the series may have further members that aren't given here. A pair of members is compared in the methods that have both. The methods disagree on it if two put it in opposite orders, each by more than any stated margin, and it's otherwise too close to tell if one is within that margin. Signs are counted likewise. A percentage is null where the mean size is within the margin. Agreement between methods doesn't show that they're right.", "quantities": [{"quantity": "S 2p3/2 binding energy from the Fermi level, in eV", "methods_and_checks": ["Plane-wave PAW DFT in VASP 6.6.1, as the difference of total energies with and without a core hole, corrected on a surface for the hole's periodic images. Each functional takes the same structure, which r²SCAN+rVV10 in our DFT code relaxed, mostly from a learned potential's proposal. Each element's binding energies are tied to one measured line, so the functionals' agreement on their size shows little, and it's their changes between members that test them. The runs have a frozen core, and on our test molecules r²SCAN's 2p shifts of Al, Si, P and S were on average 6 to 7% larger than all-electron PySCF's, by up to 0.6 eV, and some metals' were off by as large a share or more. A small shift whose initial- and final-state parts nearly cancel can be off by a larger one. A member with unlike atoms of an element gives the sort that its note names. Unless the quantity names an element, that atom can be of another element from one member to the next, as the one that binds comes first. Outside metals each face has its own zero, its vacuum level, so a change of binding energy between faces includes that of their potentials, and spectra wouldn't show it as it stands. Members can differ in their site and coverage, and their own records have the known errors."], "members": [{"member": "bare Co(0001)", "note": "2p3/2 of S in C4H9S, bonded to C, and to 3 Co of the surface; its sort is unchecked against measurements", "r²SCAN": 162.04, "RPBE": 162.13, "PBEsol": 162.21}, {"member": "bare Mo(110)", "note": "2p3/2 of S in C4H9S, bonded to C, and to 3 Mo of the surface; its sort is unchecked against measurements", "r²SCAN": 162.71, "RPBE": 162.75, "PBEsol": 162.82}, {"member": "bare Ru(0001)", "note": "2p3/2 of S in C4H9S, bonded to C, and to 3 Ru of the surface; its sort is unchecked against measurements", "r²SCAN": 162.75, "RPBE": 162.8, "PBEsol": 162.88}, {"member": "bare Rh(111)", "note": "2p3/2 of S in C4H9S, bonded to C, and to 3 Rh of the surface; its sort is unchecked against measurements", "r²SCAN": 162.83, "RPBE": 162.88, "PBEsol": 162.96}, {"member": "bare W(110)", "note": "2p3/2 of S in C4H9S, bonded to C, and to 3 W of the surface; its sort is unchecked against measurements", "r²SCAN": 162.96, "RPBE": 162.99, "PBEsol": 163.05}], "agreement": {"margin": 0.1, "all methods": {"on_each_member's_sign": {"agree": 5, "disagree": 0}, "on_each_pair's_order": {"agree": 7, "disagree": 0, "too_close_to_tell": 3}}, "RPBE against r²SCAN": {"on_each_member's_sign": {"agree": 5, "disagree": 0}, "on_each_pair's_order": {"agree": 8, "disagree": 0, "too_close_to_tell": 2}, "mean_difference": 0.052, "mean_absolute_difference_as_percent_of_the_mean_size": 0.0, "mean_absolute_difference_in_changes_between_members_as_percent_of_their_mean_size": 6.6}, "PBEsol against r²SCAN": {"on_each_member's_sign": {"agree": 5, "disagree": 0}, "on_each_pair's_order": {"agree": 7, "disagree": 0, "too_close_to_tell": 3}, "mean_difference": 0.126, "mean_absolute_difference_as_percent_of_the_mean_size": 0.1, "mean_absolute_difference_in_changes_between_members_as_percent_of_their_mean_size": 9.2}}}, {"quantity": "shift from free BuSH's S bonded to H and C, in eV", "methods_and_checks": ["Plane-wave PAW DFT in VASP 6.6.1, as the difference of total energies with and without a core hole, corrected on a surface for the hole's periodic images. Each functional takes the same structure, which r²SCAN+rVV10 in our DFT code relaxed, mostly from a learned potential's proposal. Each element's binding energies are tied to one measured line, so the functionals' agreement on their size shows little, and it's their changes between members that test them. The runs have a frozen core, and on our test molecules r²SCAN's 2p shifts of Al, Si, P and S were on average 6 to 7% larger than all-electron PySCF's, by up to 0.6 eV, and some metals' were off by as large a share or more. A small shift whose initial- and final-state parts nearly cancel can be off by a larger one. A member with unlike atoms of an element gives the sort that its note names. Unless the quantity names an element, that atom can be of another element from one member to the next, as the one that binds comes first. Outside metals each face has its own zero, its vacuum level, so a change of binding energy between faces includes that of their potentials, and spectra wouldn't show it as it stands. Members can differ in their site and coverage, and their own records have the known errors."], "members": [{"member": "bare Co(0001)", "note": "2p3/2 of S in C4H9S, bonded to C, and to 3 Co of the surface; counted from free BuSH's S bonded to H and C; its sort is unchecked against measurements", "r²SCAN": -1.99, "RPBE": -2.1, "PBEsol": -1.78}, {"member": "bare Mo(110)", "note": "2p3/2 of S in C4H9S, bonded to C, and to 3 Mo of the surface; counted from free BuSH's S bonded to H and C; its sort is unchecked against measurements", "r²SCAN": -1.7, "RPBE": -1.82, "PBEsol": -1.53}, {"member": "bare Ru(0001)", "note": "2p3/2 of S in C4H9S, bonded to C, and to 3 Ru of the surface; counted from free BuSH's S bonded to H and C; its sort is unchecked against measurements", "r²SCAN": -1.24, "RPBE": -1.35, "PBEsol": -1.03}, {"member": "bare Rh(111)", "note": "2p3/2 of S in C4H9S, bonded to C, and to 3 Rh of the surface; counted from free BuSH's S bonded to H and C; its sort is unchecked against measurements", "r²SCAN": -1.08, "RPBE": -1.17, "PBEsol": -0.84}, {"member": "bare W(110)", "note": "2p3/2 of S in C4H9S, bonded to C, and to 3 W of the surface; counted from free BuSH's S bonded to H and C; its sort is unchecked against measurements", "r²SCAN": -1.17, "RPBE": -1.34, "PBEsol": -1.12}], "agreement": {"margin": 0.1, "all methods": {"on_each_member's_sign": {"agree": 5, "disagree": 0}, "on_each_pair's_order": {"agree": 8, "disagree": 0, "too_close_to_tell": 2}}, "RPBE against r²SCAN": {"on_each_member's_sign": {"agree": 5, "disagree": 0}, "on_each_pair's_order": {"agree": 8, "disagree": 0, "too_close_to_tell": 2}, "mean_difference": -0.12, "mean_absolute_difference_as_percent_of_the_mean_size": 8.4, "mean_absolute_difference_in_changes_between_members_as_percent_of_their_mean_size": 7.2}, "PBEsol against r²SCAN": {"on_each_member's_sign": {"agree": 5, "disagree": 0}, "on_each_pair's_order": {"agree": 8, "disagree": 0, "too_close_to_tell": 2}, "mean_difference": 0.176, "mean_absolute_difference_as_percent_of_the_mean_size": 12.3, "mean_absolute_difference_in_changes_between_members_as_percent_of_their_mean_size": 17.9}}}, {"quantity": "C 1s binding energy from the Fermi level, in eV", "methods_and_checks": ["Plane-wave PAW DFT in VASP 6.6.1, as the difference of total energies with and without a core hole, corrected on a surface for the hole's periodic images. Each functional takes the same structure, which r²SCAN+rVV10 in our DFT code relaxed, mostly from a learned potential's proposal. Each element's binding energies are tied to one measured line, so the functionals' agreement on their size shows little, and it's their changes between members that test them. The runs have a frozen core, and on our test molecules r²SCAN's 2p shifts of Al, Si, P and S were on average 6 to 7% larger than all-electron PySCF's, by up to 0.6 eV, and some metals' were off by as large a share or more. A small shift whose initial- and final-state parts nearly cancel can be off by a larger one. A member with unlike atoms of an element gives the sort that its note names. Unless the quantity names an element, that atom can be of another element from one member to the next, as the one that binds comes first. Outside metals each face has its own zero, its vacuum level, so a change of binding energy between faces includes that of their potentials, and spectra wouldn't show it as it stands. Members can differ in their site and coverage, and their own records have the known errors."], "members": [{"member": "bare Co(0001)", "note": "1s of C in C4H9S, bonded to 2 H, C and S; its sort is unchecked against measurements", "r²SCAN": 284.69, "RPBE": 284.63, "PBEsol": 284.65}, {"member": "bare Mo(110)", "note": "1s of C in C4H9S, bonded to 2 H, C and S; its sort is unchecked against measurements", "r²SCAN": 284.82, "RPBE": 284.81, "PBEsol": 284.83}, {"member": "bare Ru(0001)", "note": "1s of C in C4H9S, bonded to 2 H, C and S; its sort is unchecked against measurements", "r²SCAN": 284.87, "RPBE": 284.87, "PBEsol": 284.9}, {"member": "bare Rh(111)", "note": "1s of C in C4H9S, bonded to 2 H, C and S; its sort is unchecked against measurements", "r²SCAN": 284.81, "RPBE": 284.81, "PBEsol": 284.84}, {"member": "bare W(110)", "note": "1s of C in C4H9S, bonded to 2 H, C and S; its sort is unchecked against measurements", "r²SCAN": 284.93, "RPBE": 284.92, "PBEsol": 284.96}], "agreement": {"margin": 0.1, "all methods": {"on_each_member's_sign": {"agree": 5, "disagree": 0}, "on_each_pair's_order": {"agree": 6, "disagree": 0, "too_close_to_tell": 4}}, "RPBE against r²SCAN": {"on_each_member's_sign": {"agree": 5, "disagree": 0}, "on_each_pair's_order": {"agree": 6, "disagree": 0, "too_close_to_tell": 4}, "mean_difference": -0.016, "mean_absolute_difference_as_percent_of_the_mean_size": 0.0, "mean_absolute_difference_in_changes_between_members_as_percent_of_their_mean_size": 24.1}, "PBEsol against r²SCAN": {"on_each_member's_sign": {"agree": 5, "disagree": 0}, "on_each_pair's_order": {"agree": 6, "disagree": 0, "too_close_to_tell": 4}, "mean_difference": 0.012, "mean_absolute_difference_as_percent_of_the_mean_size": 0.0, "mean_absolute_difference_in_changes_between_members_as_percent_of_their_mean_size": 29.6}}}, {"quantity": "shift from free BuSH's C bonded to 2 H, C and S, in eV", "methods_and_checks": ["Plane-wave PAW DFT in VASP 6.6.1, as the difference of total energies with and without a core hole, corrected on a surface for the hole's periodic images. Each functional takes the same structure, which r²SCAN+rVV10 in our DFT code relaxed, mostly from a learned potential's proposal. Each element's binding energies are tied to one measured line, so the functionals' agreement on their size shows little, and it's their changes between members that test them. The runs have a frozen core, and on our test molecules r²SCAN's 2p shifts of Al, Si, P and S were on average 6 to 7% larger than all-electron PySCF's, by up to 0.6 eV, and some metals' were off by as large a share or more. A small shift whose initial- and final-state parts nearly cancel can be off by a larger one. A member with unlike atoms of an element gives the sort that its note names. Unless the quantity names an element, that atom can be of another element from one member to the next, as the one that binds comes first. Outside metals each face has its own zero, its vacuum level, so a change of binding energy between faces includes that of their potentials, and spectra wouldn't show it as it stands. Members can differ in their site and coverage, and their own records have the known errors."], "members": [{"member": "bare Co(0001)", "note": "1s of C in C4H9S, bonded to 2 H, C and S; counted from free BuSH's C bonded to 2 H, C and S; its sort is unchecked against measurements", "r²SCAN": -1.58, "RPBE": -1.8, "PBEsol": -1.58}, {"member": "bare Mo(110)", "note": "1s of C in C4H9S, bonded to 2 H, C and S; counted from free BuSH's C bonded to 2 H, C and S; its sort is unchecked against measurements", "r²SCAN": -1.83, "RPBE": -1.96, "PBEsol": -1.76}, {"member": "bare Ru(0001)", "note": "1s of C in C4H9S, bonded to 2 H, C and S; counted from free BuSH's C bonded to 2 H, C and S; its sort is unchecked against measurements", "r²SCAN": -1.37, "RPBE": -1.47, "PBEsol": -1.26}, {"member": "bare Rh(111)", "note": "1s of C in C4H9S, bonded to 2 H, C and S; counted from free BuSH's C bonded to 2 H, C and S; its sort is unchecked against measurements", "r²SCAN": -1.34, "RPBE": -1.43, "PBEsol": -1.21}, {"member": "bare W(110)", "note": "1s of C in C4H9S, bonded to 2 H, C and S; counted from free BuSH's C bonded to 2 H, C and S; its sort is unchecked against measurements", "r²SCAN": -1.44, "RPBE": -1.6, "PBEsol": -1.45}], "agreement": {"margin": 0.1, "all methods": {"on_each_member's_sign": {"agree": 5, "disagree": 0}, "on_each_pair's_order": {"agree": 7, "disagree": 0, "too_close_to_tell": 3}}, "RPBE against r²SCAN": {"on_each_member's_sign": {"agree": 5, "disagree": 0}, "on_each_pair's_order": {"agree": 7, "disagree": 0, "too_close_to_tell": 3}, "mean_difference": -0.14, "mean_absolute_difference_as_percent_of_the_mean_size": 9.3, "mean_absolute_difference_in_changes_between_members_as_percent_of_their_mean_size": 26.9}, "PBEsol against r²SCAN": {"on_each_member's_sign": {"agree": 5, "disagree": 0}, "on_each_pair's_order": {"agree": 7, "disagree": 0, "too_close_to_tell": 3}, "mean_difference": 0.06, "mean_absolute_difference_as_percent_of_the_mean_size": 4.2, "mean_absolute_difference_in_changes_between_members_as_percent_of_their_mean_size": 32.8}}}, {"quantity": "shift from free BuSH's C bonded to 2 H and 2 C, in eV", "methods_and_checks": ["Plane-wave PAW DFT in VASP 6.6.1, as the difference of total energies with and without a core hole, corrected on a surface for the hole's periodic images. Each functional takes the same structure, which r²SCAN+rVV10 in our DFT code relaxed, mostly from a learned potential's proposal. Each element's binding energies are tied to one measured line, so the functionals' agreement on their size shows little, and it's their changes between members that test them. The runs have a frozen core, and on our test molecules r²SCAN's 2p shifts of Al, Si, P and S were on average 6 to 7% larger than all-electron PySCF's, by up to 0.6 eV, and some metals' were off by as large a share or more. A small shift whose initial- and final-state parts nearly cancel can be off by a larger one. A member with unlike atoms of an element gives the sort that its note names. Unless the quantity names an element, that atom can be of another element from one member to the next, as the one that binds comes first. Outside metals each face has its own zero, its vacuum level, so a change of binding energy between faces includes that of their potentials, and spectra wouldn't show it as it stands. Members can differ in their site and coverage, and their own records have the known errors."], "members": [{"member": "bare Co(0001)", "note": "1s of C in C4H9S, bonded to 2 H and 2 C; counted from free BuSH's C bonded to 2 H and 2 C (the mean of 2 such atoms, at 290.67 eV in r²SCAN); its own record has a doubt; its sort is unchecked against measurements. With a hole in every cell the work function is under 2 eV, so the species probably draws too many electrons.", "r²SCAN": -1.01, "RPBE": -1.16, "PBEsol": -1.04}, {"member": "bare Mo(110)", "note": "1s of C in C4H9S, bonded to 2 H and 2 C; the mean of 1 at -1.21 and 1 at -0.97 in r²SCAN; counted from free BuSH's C bonded to 2 H and 2 C (the one at 290.70 eV in r²SCAN, 1.52 and 1.53 Å from its heavy neighbours) and free BuSH's C bonded to 2 H and 2 C (the one at 290.65 eV in r²SCAN, 1.52 and 1.53 Å from its heavy neighbours); its sort is unchecked against measurements", "r²SCAN": -1.09, "RPBE": -1.2, "PBEsol": -1.09}, {"member": "bare Ru(0001)", "note": "1s of C in C4H9S, bonded to 2 H and 2 C; counted from free BuSH's C bonded to 2 H and 2 C (the mean of 2 such atoms, at 290.67 eV in r²SCAN); its sort is unchecked against measurements", "r²SCAN": -1.12, "RPBE": -1.25, "PBEsol": -1.12}, {"member": "bare Rh(111)", "note": "1s of C in C4H9S, bonded to 2 H and 2 C; counted from free BuSH's C bonded to 2 H and 2 C (the mean of 2 such atoms, at 290.67 eV in r²SCAN); its sort is unchecked against measurements", "r²SCAN": -1.13, "RPBE": -1.24, "PBEsol": -1.11}, {"member": "bare W(110)", "note": "1s of C in C4H9S, bonded to 2 H and 2 C; counted from free BuSH's C bonded to 2 H and 2 C (the mean of 2 such atoms, at 290.67 eV in r²SCAN); its sort is unchecked against measurements", "r²SCAN": -0.95, "RPBE": -1.12, "PBEsol": -1.04}], "agreement": {"margin": 0.1, "all methods": {"on_each_member's_sign": {"agree": 5, "disagree": 0}, "on_each_pair's_order": {"agree": 0, "disagree": 0, "too_close_to_tell": 10}}, "RPBE against r²SCAN": {"on_each_member's_sign": {"agree": 5, "disagree": 0}, "on_each_pair's_order": {"agree": 2, "disagree": 0, "too_close_to_tell": 8}, "mean_difference": -0.134, "mean_absolute_difference_as_percent_of_the_mean_size": 12.6, "mean_absolute_difference_in_changes_between_members_as_percent_of_their_mean_size": null}, "PBEsol against r²SCAN": {"on_each_member's_sign": {"agree": 5, "disagree": 0}, "on_each_pair's_order": {"agree": 0, "disagree": 0, "too_close_to_tell": 10}, "mean_difference": -0.02, "mean_absolute_difference_as_percent_of_the_mean_size": 2.6, "mean_absolute_difference_in_changes_between_members_as_percent_of_their_mean_size": null}}}, {"quantity": "shift from free BuSH's C bonded to 3 H and C, in eV", "methods_and_checks": ["Plane-wave PAW DFT in VASP 6.6.1, as the difference of total energies with and without a core hole, corrected on a surface for the hole's periodic images. Each functional takes the same structure, which r²SCAN+rVV10 in our DFT code relaxed, mostly from a learned potential's proposal. Each element's binding energies are tied to one measured line, so the functionals' agreement on their size shows little, and it's their changes between members that test them. The runs have a frozen core, and on our test molecules r²SCAN's 2p shifts of Al, Si, P and S were on average 6 to 7% larger than all-electron PySCF's, by up to 0.6 eV, and some metals' were off by as large a share or more. A small shift whose initial- and final-state parts nearly cancel can be off by a larger one. A member with unlike atoms of an element gives the sort that its note names. Unless the quantity names an element, that atom can be of another element from one member to the next, as the one that binds comes first. Outside metals each face has its own zero, its vacuum level, so a change of binding energy between faces includes that of their potentials, and spectra wouldn't show it as it stands. Members can differ in their site and coverage, and their own records have the known errors."], "members": [{"member": "bare Co(0001)", "note": "1s of C in C4H9S, bonded to 3 H and C; counted from free BuSH's C bonded to 3 H and C; its own record has a doubt; its sort is unchecked against measurements. With a hole in every cell the work function is under 2 eV, so the species probably draws too many electrons.", "r²SCAN": -1.11, "RPBE": -1.22, "PBEsol": -1.11}, {"member": "bare Mo(110)", "note": "1s of C in C4H9S, bonded to 3 H and C; counted from free BuSH's C bonded to 3 H and C; its own record has a doubt; its sort is unchecked against measurements. With a hole in every cell the work function is under 2 eV, so the species probably draws too many electrons.", "r²SCAN": -1.22, "RPBE": -1.33, "PBEsol": -1.24}, {"member": "bare Ru(0001)", "note": "1s of C in C4H9S, bonded to 3 H and C; counted from free BuSH's C bonded to 3 H and C; its sort is unchecked against measurements", "r²SCAN": -1.03, "RPBE": -1.15, "PBEsol": -1.04}, {"member": "bare Rh(111)", "note": "1s of C in C4H9S, bonded to 3 H and C; counted from free BuSH's C bonded to 3 H and C; its sort is unchecked against measurements", "r²SCAN": -1.04, "RPBE": -1.14, "PBEsol": -1.04}, {"member": "bare W(110)", "note": "1s of C in C4H9S, bonded to 3 H and C; counted from free BuSH's C bonded to 3 H and C; its sort is unchecked against measurements", "r²SCAN": -0.95, "RPBE": -1.09, "PBEsol": -1.02}], "agreement": {"margin": 0.1, "all methods": {"on_each_member's_sign": {"agree": 5, "disagree": 0}, "on_each_pair's_order": {"agree": 4, "disagree": 0, "too_close_to_tell": 6}}, "RPBE against r²SCAN": {"on_each_member's_sign": {"agree": 5, "disagree": 0}, "on_each_pair's_order": {"agree": 5, "disagree": 0, "too_close_to_tell": 5}, "mean_difference": -0.116, "mean_absolute_difference_as_percent_of_the_mean_size": 10.8, "mean_absolute_difference_in_changes_between_members_as_percent_of_their_mean_size": 14.5}, "PBEsol against r²SCAN": {"on_each_member's_sign": {"agree": 5, "disagree": 0}, "on_each_pair's_order": {"agree": 4, "disagree": 0, "too_close_to_tell": 6}, "mean_difference": -0.02, "mean_absolute_difference_as_percent_of_the_mean_size": 1.9, "mean_absolute_difference_in_changes_between_members_as_percent_of_their_mean_size": 25.8}}}, {"quantity": "shift from the substrate's own line, of a surface atom that the species has changed, in eV", "methods_and_checks": ["Plane-wave PAW DFT in VASP 6.6.1, as the difference of total energies with and without a core hole, corrected on a surface for the hole's periodic images. Each functional takes the same structure, which r²SCAN+rVV10 in our DFT code relaxed, mostly from a learned potential's proposal. Each element's binding energies are tied to one measured line, so the functionals' agreement on their size shows little, and it's their changes between members that test them. The runs have a frozen core, and on our test molecules r²SCAN's 2p shifts of Al, Si, P and S were on average 6 to 7% larger than all-electron PySCF's, by up to 0.6 eV, and some metals' were off by as large a share or more. A small shift whose initial- and final-state parts nearly cancel can be off by a larger one. A member with unlike atoms of an element gives the sort that its note names. Unless the quantity names an element, that atom can be of another element from one member to the next, as the one that binds comes first. Outside metals each face has its own zero, its vacuum level, so a change of binding energy between faces includes that of their potentials, and spectra wouldn't show it as it stands. Members can differ in their site and coverage, and their own records have the known errors."], "members": [{"member": "bare Co(0001)", "note": "2p3/2 of surface Co bonded to 9 Co, and to S of the species; its own record has a doubt; its sort is unchecked against measurements", "r²SCAN": -0.13, "RPBE": -0.17, "PBEsol": -0.18}, {"member": "bare Mo(110)", "note": "3d5/2 of surface Mo bonded to 10 Mo, and to S of the species; its sort is unchecked against measurements", "r²SCAN": -0.18, "RPBE": -0.19, "PBEsol": -0.19}, {"member": "bare Ru(0001)", "note": "3d5/2 of surface Ru bonded to 9 Ru, and to S of the species; its sort is unchecked against measurements", "r²SCAN": -0.28, "RPBE": -0.27, "PBEsol": -0.26}, {"member": "bare Rh(111)", "note": "3d5/2 of surface Rh bonded to 9 Rh, and to S of the species; its sort is unchecked against measurements", "r²SCAN": -0.19, "RPBE": -0.2, "PBEsol": -0.21}, {"member": "bare W(110)", "note": "4f7/2 of surface W bonded to H and 10 W, and to S of the species; its sort is unchecked against measurements", "r²SCAN": -0.12, "RPBE": -0.13, "PBEsol": -0.13}], "agreement": {"margin": 0.1, "all methods": {"on_each_member's_sign": {"agree": 5, "disagree": 0}, "on_each_pair's_order": {"agree": 1, "disagree": 0, "too_close_to_tell": 9}}, "RPBE against r²SCAN": {"on_each_member's_sign": {"agree": 5, "disagree": 0}, "on_each_pair's_order": {"agree": 1, "disagree": 0, "too_close_to_tell": 9}, "mean_difference": -0.012, "mean_absolute_difference_as_percent_of_the_mean_size": 8.9, "mean_absolute_difference_in_changes_between_members_as_percent_of_their_mean_size": null}, "PBEsol against r²SCAN": {"on_each_member's_sign": {"agree": 5, "disagree": 0}, "on_each_pair's_order": {"agree": 1, "disagree": 0, "too_close_to_tell": 9}, "mean_difference": -0.014, "mean_absolute_difference_as_percent_of_the_mean_size": 12.2, "mean_absolute_difference_in_changes_between_members_as_percent_of_their_mean_size": null}}}]}